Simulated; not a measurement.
{"formula": "ZnSe", "space_group": "F-43m", "property": "a dopant's or impurity's charge states, levels and formation energy", "of": {"defect": "Au on Zn's site"}, "series": ["Guests on Zn's site in ZnSe (F-43m)", "Au on Zn's site in different crystals"], "results": {"r²SCAN": {"method": {"name": "r²SCAN supercell at one k-point, searched from several starting structures in PBEsol, corrected for its size, and set against HSE06's band edges, with the energies of the states that are stable or nearly so from a larger supercell of 128 atoms", "program": "VASP 6.6.1 for the supercells and the alignment of the band edges, and our DFT code for the host's permittivities, gap in HSE06 and competing phases, with our own scripts for the search, the relaxations and the size correction", "known_error": "As it's run here, against 33 measured levels of 4d and 5d metals on a site (21 in Si or Ge), this method was 0.18 eV off on average, or 14% of the gap (35% at worst), and mostly too high, where guessing mid-gap is 26% off. Any that it didn't find in the gap (5) count as at its edge. That passed our mark. As it's run here, 23 levels of single acceptors were 0.20 eV from measured ones on average, or 48% of their mean depth, and mostly too deep. It gave no value for 1 more, which may be the harder ones. The tests of the method as it's run here weren't blind: the calculation, and our rules for which values count, were refined after results on those cases had been seen, though nothing was fitted to them. With earlier builds and no larger supercell, a blind test missed our pass mark on 15 acceptors, whose depths were 0.20 eV from measured ones on average (75% of the mean depth), and mostly too large. Localised holes have come out as much as 0.8 eV too deep, which for Zn in Ga₂O₃ was 108% of the measured depth. Formation energies were checked only for 8 interstitial 3d metals in Si, and were 0.43 eV (16%) from measured ones on average, and mostly too low.", "formation_energies": "They are VASP's, all raised by 0.03 eV, which is our DFT code's difference from it on single points at a charge of −1, each with its own elements. That is because VASP's PAW files here are lighter."}, "values": {"host_band_gap_in_HSE06_eV": 2.42, "stable_charges": [0, -1], "further_charges_may_be_stable": true, "transition_levels": [{"charges": "0/-1", "rests_on": "the carrier's orbital in the distorted cell without it, which avoids self-interaction", "above_valence_band_eV": 1.03, "below_conduction_band_eV": 1.39, "kind": "hole localised at the defect"}], "formation_energy_with_fermi_level_at_valence_band_top_eV": {"+2": 1.6, "0": 1.16, "-1": 2.19}, "formation_energy_with_fermi_level_in_mid_gap_eV": 0.97, "growth_for_these_energies": {"favours_the_defect": "most", "chemical_potentials_from_elements_at_0_K_eV": {"Au": 0.0, "Zn": -1.44}, "in_equilibrium_with": ["solid AuSe from the Materials Project"]}, "unpaired_electrons": {"0": 1, "-1": 0}}, "bader_charges": {"method": "Bader's partition of r²SCAN's density in our DFT code, on VASP's structures and spins, in units of e. They are usually much smaller than formal charges.", "by_the_cell's_charge": {"−1": {"guest": -0.02, "atom_that_it_replaces": 0.84, "nearest_neighbours": [{"element": "Se", "count": 4, "mean_charge": -0.74, "in_the_perfect_crystal": -0.84}]}}}, "second_code": {"method": "Our DFT code repeated the stable states in r²SCAN as single points on VASP's structures and spins, with its own PAW files and its own energies of the elements. It then searched each for a lower electronic state, with the spin free and the atoms held. The structures, the band edges, any change in a larger supercell and any hydrogen-like estimate are taken from the first calculation, so those aren't checked. For a localised carrier only the closed shell at its structure was repeated, since its energy is taken from that.", "levels_above_valence_band": {"(0/−1)": {"VASP_eV": 1.03, "dft_eV": 1.02, "difference_as_percent_of_the_gap": -0.4}}, "formation_energy_from_the_elements_in_mid_gap": {"VASP_eV": 2.38, "dft_eV": 2.41, "difference_as_percent": 1.4}, "search_by_charge": {"−1": "It found no state more than 0.05 eV lower."}}}, "HSE06": {"method": {"name": "HSE06 supercell at one k-point, with the atoms relaxed from where r²SCAN left them after a search in PBEsol, and corrected for its size, with r²SCAN's changes of energy in a larger supercell of 128 atoms", "program": "Our DFT code, after the semilocal runs in VASP 6.6.1, with our own scripts for the search, the relaxations and the size correction", "known_error": "As it's run here, against 33 measured levels of 4d and 5d metals on a site (21 in Si or Ge), this method was 0.12 eV off on average, or 10% of the gap (32% at worst), and mostly too high, where guessing mid-gap is 26% off. Any that it didn't find in the gap (6) count as at its edge. That passed our mark. As it's run here, 22 levels of single acceptors were 0.12 eV from measured ones on average, or 29% of their mean depth. It gave no value for 2 more, which may be the harder ones. The tests of the method as it's run here weren't blind: the calculation, and our rules for which values count, were refined after results on those cases had been seen, though nothing was fitted to them. It usually binds a localised hole less deeply than the study in r²SCAN does."}, "values": {"host_band_gap_eV": 2.42, "stable_charges": [1, 0, -1], "transition_levels": [{"charges": "+1/0", "above_valence_band_eV": 0.17, "below_conduction_band_eV": 2.25}, {"charges": "0/-1", "above_valence_band_eV": 0.8, "below_conduction_band_eV": 1.62}]}}, "DD-RSH-CAM": {"method": {"name": "DD-RSH-CAM supercell at one k-point, with the atoms relaxed from where r²SCAN left them after a search in PBEsol, and corrected for its size, with r²SCAN's changes of energy in a larger supercell of 128 atoms", "program": "Our DFT code, after the semilocal runs in VASP 6.6.1, with our own scripts for the search, the relaxations and the size correction", "known_error": "As it's run here, against 31 measured levels of 4d and 5d metals on a site (21 in Si or Ge), this method was 0.17 eV off on average, or 13% of the gap (32% at worst), and mostly too high, where guessing mid-gap is 25% off. Any that it didn't find in the gap (6) count as at its edge. That passed our mark. It gave no value for 2 more. As it's run here, 20 levels of single acceptors were 0.53 eV from measured ones on average, or 122% of their mean depth, and mostly too deep. We count that as a miss. It gave no value for 4 more, which may be the harder ones. The tests of the method as it's run here weren't blind: the calculation, and our rules for which values count, were refined after results on those cases had been seen, though nothing was fitted to them. Localised holes have come out over 1 eV too deep, which for Li in MgO is over 150% of the measured depth."}, "values": {"host_band_gap_eV": 3.08, "stable_charges": [1, 0, -1], "transition_levels": [{"charges": "+1/0", "above_valence_band_eV": 0.4, "below_conduction_band_eV": 2.68}, {"charges": "0/-1", "above_valence_band_eV": 1.02, "below_conduction_band_eV": 2.06}], "capture_of_a_carrier": {"charge_before": 0, "captures": "electron", "zero_phonon_line_eV": 2.06, "relaxation_energy_eV": 0.24, "mean_phonon_energy_meV": 25, "huang_rhys_factor": 9.6, "classical_barrier_to_nonradiative_capture_eV": 3.51, "emission_peak_if_radiative_eV": 1.83, "emission_width_at_300_K_eV": 0.27}}}}, "formation_energy_from_the_elements_in_mid_gap": {"about": "The guest comes from its element at 0 K, and any atom that it replaces returns to its own, so no compound limits their chemical potentials. The Fermi level is in the middle of HSE06's gap, and each method has its own lowest charge there. The elements have r²SCAN's structures and magnetic orders in each method, but for weak moments and moves worth under 0.05 eV, and any change that r²SCAN found in a larger supercell is added in each. Unless it's noted otherwise, the r²SCAN and rev-vdW-DF2 values are VASP's, shifted by our DFT code's difference from it on single points in r²SCAN. The HSE06 value comes from the same code and supercells as its levels, with no dispersion forces. The rev-vdW-DF2 value comes from single points in VASP on r²SCAN's structures and spins, at each charge within 0.5 eV of the lowest in r²SCAN. HSE06's and rev-vdW-DF2's formation energies haven't been checked against measurements.", "r²SCAN": {"program": "VASP, shifted towards our DFT code", "charge": -1, "energy_eV": 2.41}, "HSE06": {"program": "our DFT code", "charge": -1, "energy_eV": 2.42, "by_charge_with_fermi_level_at_valence_band_top_eV": {"+1": 2.66, "0": 2.83, "−1": 3.63}}, "rev-vdW-DF2": {"program": "VASP, shifted towards our DFT code", "charge": -1, "energy_eV": 2.31}, "agreement": {"on_the_sign": "they agree", "spread_eV": 0.11, "spread_as_percent_of_the_mean_size": 5}}, "explaining_quantities": {"about": "These are for the first supercell, and the charges that came out stable, except those whose energy is only an estimate. Each functional relaxes from the last one's structure, and stops once it's predicted to gain under 8 meV more (16 in r²SCAN, after its first step), so distances may be a few hundredths of an Å off its own minimum, or still the last one's. One k-point can split bonds that should be equal, by as much as 6% for a soft centre in a narrow gap, and so a splitting of that size doesn't show a real distortion. A guest's move off its site may be false too. Orbitals are Kohn–Sham ones at the supercell's one k-point, which misses the band edges, and count from that functional's own valence-band top with no correction for the cell's charge, so they aren't transition levels. The nearest atoms needn't all be bonded.", "host_band_edges_on_r²SCAN's_structure_with_the_mean_potentials_aligned": {"r²SCAN": {"valence_band_top_eV": 0.0, "conduction_band_bottom_eV": 1.86}, "HSE06": {"valence_band_top_eV": -0.34, "conduction_band_bottom_eV": 2.08}}, "host_static_permittivity_in_r²SCAN_principal_values": [9.5, 9.5, 9.5], "r²SCAN": {"moments_and_shares": "within VASP's atomic spheres", "nearest_atoms_of_the_replaced_atom_Å": {"Se": [2.45, 2.45, 2.46, 2.46]}, "by_charge": {"0": {"nearest_atoms_Å": {"Se": [2.53, 2.53, 2.56, 2.57]}, "guest_off_its_site_Å": 0.11, "largest_move_of_a_host_atom_Å": 0.15, "percent_of_the_trapped_carrier_on_the_guest": 38}, "-1": {"nearest_atoms_Å": {"Se": [2.49, 2.51, 2.61, 2.77]}, "guest_off_its_site_Å": 0.38, "largest_move_of_a_host_atom_Å": 0.22, "the_cell's_moment_μB": 0, "highest_filled_orbital": {"eV": 0.56, "percent_on_the_guest": 33}, "lowest_empty_orbital": {"eV": 2.98, "percent_on_the_guest": 1}}}}, "HSE06": {"moments_and_shares": "Hirshfeld's and Voronoi's, in our DFT code", "nearest_atoms_of_the_replaced_atom_Å": {"Se": [2.45, 2.45, 2.46, 2.46]}, "by_charge": {"+1": {"nearest_atoms_Å": {"Se": [2.48, 2.48, 2.59, 2.59]}, "guest_off_its_site_Å": 0.2, "largest_move_of_a_host_atom_Å": 0.17, "the_cell's_moment_μB": 2, "moment_on_the_guest_μB": 0.43, "highest_filled_orbital": {"eV": -0.09, "percent_on_the_guest": 3}, "lowest_empty_orbital": {"eV": 0.55, "percent_on_the_guest": 24}}, "0": {"nearest_atoms_Å": {"Se": [2.52, 2.52, 2.54, 2.54]}, "guest_off_its_site_Å": 0.1, "largest_move_of_a_host_atom_Å": 0.13, "the_cell's_moment_μB": 1, "moment_on_the_guest_μB": 0.27, "highest_filled_orbital": {"eV": 0.1, "percent_on_the_guest": 21}, "lowest_empty_orbital": {"eV": 0.89, "percent_on_the_guest": 26}}, "-1": {"nearest_atoms_Å": {"Se": [2.47, 2.48, 2.58, 2.73]}, "guest_off_its_site_Å": 0.37, "largest_move_of_a_host_atom_Å": 0.2, "the_cell's_moment_μB": 0, "highest_filled_orbital": {"eV": 0.49, "percent_on_the_guest": 23}, "lowest_empty_orbital": {"eV": 3.59, "percent_on_the_guest": 1}}}}, "DD-RSH-CAM": {"moments_and_shares": "Hirshfeld's and Voronoi's, in our DFT code", "nearest_atoms_of_the_replaced_atom_Å": {"Se": [2.45, 2.45, 2.46, 2.46]}, "by_charge": {"+1": {"nearest_atoms_Å": {"Se": [2.49, 2.49, 2.61, 2.61]}, "guest_off_its_site_Å": 0.24, "largest_move_of_a_host_atom_Å": 0.21, "the_cell's_moment_μB": 2, "moment_on_the_guest_μB": 0.42, "highest_filled_orbital": {"eV": -0.12, "percent_on_the_guest": 2}, "lowest_empty_orbital": {"eV": 1.02, "percent_on_the_guest": 24}}, "0": {"nearest_atoms_Å": {"Se": [2.54, 2.55, 2.55, 2.55]}, "guest_off_its_site_Å": 0.08, "largest_move_of_a_host_atom_Å": 0.15, "the_cell's_moment_μB": 1, "moment_on_the_guest_μB": 0.27, "highest_filled_orbital": {"eV": 0.13, "percent_on_the_guest": 19}, "lowest_empty_orbital": {"eV": 1.34, "percent_on_the_guest": 26}}, "-1": {"nearest_atoms_Å": {"Se": [2.48, 2.48, 2.58, 2.72]}, "guest_off_its_site_Å": 0.37, "largest_move_of_a_host_atom_Å": 0.2, "the_cell's_moment_μB": 0, "highest_filled_orbital": {"eV": 0.5, "percent_on_the_guest": 20}, "lowest_empty_orbital": {"eV": 4.25, "percent_on_the_guest": 1}}}}}, "structure": {"host": {"relaxed_in": "r²SCAN", "relaxed_by": "our DFT code", "cell": {"a": 5.667}, "sites": [["Zn", "4a", 0, 0, 0], ["Se", "4c", 0.25, 0.25, 0.25]], "starting_structure": "a measured one from the Crystallography Open Database"}, "defect_in_r²SCAN": {"supercell_vectors_Å": [[-8.5, 0.0, 8.5], [0.0, 8.5, 8.5], [-8.5, 8.5, 0.0]], "the_16_nearest_atoms_from_the_guest_by_charge_Å": {"0": [["Se", -1.51, 1.37, -1.51], ["Se", 1.5, 1.37, 1.52], ["Se", 1.41, -1.6, -1.41], ["Se", -1.41, -1.6, 1.43], ["Zn", 2.84, 2.75, 0.02], ["Zn", -2.85, 2.74, -0.01], ["Zn", -0.02, 2.75, -2.84], ["Zn", 0.01, 2.75, 2.85], ["Zn", 2.8, -0.11, -2.8], ["Zn", -2.81, -0.1, 2.81], ["Zn", -2.85, -0.12, -2.85], ["Zn", 2.85, -0.12, 2.86], ["Zn", 2.83, -2.96, 0.02], ["Zn", -2.83, -2.96, -0.02], ["Zn", -0.02, -2.96, -2.83], ["Zn", 0.03, -2.96, 2.84]], "-1": [["Se", -1.68, 1.19, -1.41], ["Se", 1.42, 1.18, 1.69], ["Se", 1.34, -1.8, -1.32], ["Se", -1.52, -1.73, 1.54], ["Zn", -0.14, 2.52, -2.71], ["Zn", 2.73, 2.52, 0.17], ["Zn", 2.71, -0.36, -2.69], ["Zn", -2.98, 2.51, 0.13], ["Zn", -0.11, 2.51, 2.99], ["Zn", -2.98, -0.34, -2.71], ["Zn", 2.73, -0.34, 3.0], ["Zn", -0.1, -3.15, -2.68], ["Zn", 2.69, -3.15, 0.12], ["Zn", -2.92, -0.37, 2.94], ["Zn", -2.92, -3.12, 0.19], ["Zn", -0.17, -3.12, 2.94]]}}}, "notes": {"on all the methods": ["Charges from +3 to −1 were calculated, in a supercell of 54 atoms whose images lie 12.0 Å apart. There, at one mean-value k-point, away from Γ, VASP relaxed 33 defect structures with PBEsol, and then, with r²SCAN, the best at each charge that the defect held. A relaxation stops, often at its first step in the second functional, once it is predicted to gain under 4 meV more in the first or 8 meV in the second (16 after its first step), and that gain is counted. One that runs out of steps may have up to 50 meV left. The size correction (after Kumagai and Oba) uses a static permittivity of 9.5. Of the structures in PBEsol, 16 began from random distortions, at charges of +2, +1, 0 and −1. Where PBEsol left other forms near the best there, the lowest few were relaxed in r²SCAN too. That stage found no clearly lower state that is counted.", "Only the nearest neighbours are listed, so longer bonds may be left out.", "Every value leaves out spin–orbit coupling, which in r²SCAN narrows the host's gap by 0.12 eV (7%). It is strong in the 5d shell of Au, so any level or spin that involves that shell is less sure.", "The host was relaxed with its symmetry kept. On a coarser k-mesh that both codes took, VASP's gap with the supercell's PAW files differs from our DFT code's in HSE06 by −0.020 eV (−0.8%), and in DD-RSH-CAM by −0.033 eV (−1.1%).", "DD-RSH-CAM's share of exact exchange comes from the electronic permittivity in r²SCAN, and wasn't made self-consistent. Fitted to the screening in the random-phase approximation on r²SCAN's bands, its inverse range is 1.23 Å⁻¹.", "The search can still miss a lower structure. In 91 settled defects of a random sample, twelve further random starting structures at each charge that they held lowered the least energy at some Fermi level by over 0.1 eV in 11, in r²SCAN's first supercell. The median of those falls was 0.4 eV (17% of the gap), and the largest 1.9 eV. Counting unstable charges too, 27 of 424 states fell by over 0.1 eV. This record's values include no such further random structures.", "To scale any error here, 0.1 eV is 4.1% of this crystal's gap in HSE06. The tests and other runs of ours that the methods' notes cite mostly used earlier builds of the programs."], "on r²SCAN": ["Aligned by the mean electrostatic potential, HSE06's valence-band top lies 0.34 eV below r²SCAN's, and its conduction-band bottom 0.22 eV above r²SCAN's, whose gap is 1.86 eV with the supercell's settings. Unless it is said below, a deep level stays put while those edges move, so its depth changes by that edge's shift.", "With r²SCAN, VASP also relaxed the states that are stable or nearly so in a larger supercell, of 128 atoms whose images lie 16.0 Å apart, and corrected them likewise. That changed their energies by +0.07 eV at +1, +0.08 eV at 0, +0.07 eV at 0 with the hole trapped and 0.00 eV at −1. The results include those changes, while the structures and the relaxation that follows a capture are the first cell's. Any other charge takes the change of the nearest one that was repeated without a trapped carrier. Counting from the valence-band top, the first cell alone gave (0/−1) at 1.10 eV.", "At the level (0/−1) the hole is localised on and around one Au (one with 4 Se neighbours). Its energy is taken from the orbital that it empties, in the distorted cell with that orbital filled, since r²SCAN would spread it out, and moves with the valence-band top from r²SCAN to HSE06. It isn't clear whether one of its orbitals shifts with a band edge from r²SCAN to HSE06, which leaves its donor level unsettled.", "At a charge of −1, it has 4 Se at 2.49 to 2.77 Å, where Zn had 4 Se at 2.45 Å, and lies 0.4 Å off the site. At a charge of 0 the defect has the localised hole. 38% of its orbital is on one Au, with 33% in all on two Se nearby. The Au's 4 bonds to Se, of 2.49 to 2.77 Å, change by between −0.21 and +0.04 Å. The Au moves 0.24 Å relative to those neighbours.", "The following capture's numbers are only for information, and aren't settled, since the carrier is loosely trapped, and in an earlier test in GaN such a one's emission came out 0.8 eV too low, or 23% of its gap. At a charge of 0 the defect can capture an electron from the conduction-band bottom, which frees 1.39 eV. The atoms then move, by 4.4 amu^½ Å in mass-weighted distance, and give 0.21 eV to phonons, so the emission peaks at 1.18 eV. Of that relaxation, 0.08 eV is the correction for the cell's size, mostly for the ions' polarisation beyond it. The motion and its forces are only those within the cell. By the forces that set off that motion, the phonons' mean energy is 23 meV, and so the Huang–Rhys factor is 9.2. That makes the band 0.16 eV wide at half its height in the cold, and 0.25 eV at 300 K. The two states' parabolas cross 1.7 eV up, which is the classical barrier to capture without light. Any error in HSE06's gap passes into these energies.", "Where Au has a partly filled d or f shell, its levels are less sure, since r²SCAN misplaces such a shell.", "These numbers aren't settled, and are only for information. With the Fermi level at the valence-band top, the formation energy came out at 2.75 eV at a charge of +3 and 1.25 eV at +1.", "With the Fermi level less than 0.24 eV below the conduction-band bottom its energy is below zero, so it would form until it had pushed the Fermi level back.", "At a charge of +2, where it isn't stable, the last carriers may be the band's own, which only so small a cell holds near the defect. In GaN, two holes that spread as far over their neighbours as this one still came out about 0.2 eV too deep, or 6% of its gap, in the larger supercell. HSE06 often makes so wide a gap too narrow, by a few tenths of an eV or, in the widest, by over 2 eV, so levels may lie further from one edge or both than is given, and one just inside the true gap may be missed. The edges' error also passes into the formation energies of charged states, and of those with a shallow or localised carrier.", "The chemical potentials rest on energies at 0 K in r²SCAN, by our DFT code, of the elements, the host and any competing phases, each relaxed within its symmetry and searched for lower magnetic states in small cells. Those phases were picked from lists of known and predicted crystals by earlier calculations and learned potentials' estimates, so one may have been missed. Unmeasured cells that seem to be only the host with a little of the guest weren't counted.", "The formation energy depends only on the difference between the two chemical potentials, and other pairs may give the same."], "on HSE06": ["Our DFT code then relaxed the perfect cell and six of the defect's structures in HSE06, on the same lattice. The perfect cell's atoms hardly moved. The valence-band top is the perfect cell's highest level, moved by HSE06's step from its k-point to the true top, and the gap of 2.4 eV is HSE06's by our DFT code.", "The study in r²SCAN doesn't give +1 as a stable charge. In the hybrid, our test of the orbitals doesn't show the last carriers there to be the band's own. They may still lie largely on the host's atoms, so that charge is less sure.", "At each structure's end our DFT code searched for a lower electronic state, with the net spin free. The atoms were held in that search, so it can miss a state that is lower only once they have moved. For the states that count it found none more than 0.03 eV lower.", "With r²SCAN, VASP also relaxed the states that are stable or nearly so in a larger supercell, of 128 atoms whose images lie 16.0 Å apart, and corrected them likewise. That changed their energies by +0.07 eV at +1, +0.07 eV at 0 and 0.00 eV at −1. HSE06 wasn't run in that cell, and its energies at those charges are given the same changes. Any other charge takes the change of the nearest one that was repeated without a trapped carrier. Where its own hole is spread and not trapped, that state takes the change of the one without it.", "Counting from the valence-band top, the study from r²SCAN's energies, in the same gap, has (0/−1) at 1.03 eV. That study's energy at a charge of 0 isn't plain r²SCAN's, whose self-interaction tends to spread a carrier. The trapped hole's energy is taken from its orbital, as calculated in the same structure without that carrier.", "At a charge of +1, with two unpaired electrons and 64% of the atoms' spin on one Au and three Se, it has 4 Se at 2.48 to 2.59 Å, where Zn had 4 Se at 2.45 Å. At a charge of 0, with one unpaired electron and 69% of the atoms' spin on one Au and two Se, it has 4 Se at 2.52 to 2.54 Å, where Zn had 4 Se at 2.45 Å. At a charge of −1, it has 4 Se at 2.47 to 2.73 Å, where Zn had 4 Se at 2.45 Å, and lies 0.4 Å off the site.", "In HSE06 some of the charge is in a band at a charge of +2, so that state is left out.", "The defect's own relaxation in HSE06 gained 0.05 eV at +3, 0.02 eV at +1, 0.01 eV at 0 and 0.01 eV at −1. With self-interaction taken out, the study in r²SCAN traps a hole 1.03 eV from the valence-band top, at a charge of 0. Methods can differ by half an eV or more on such a carrier, even on one structure.", "Of that relaxation, 0.09 eV is the correction for the cell's size, mostly for the ions' polarisation beyond it. The motion and its forces are only those within the cell. By the forces that set off that motion, the phonons' mean energy is 25 meV, and so the Huang–Rhys factor is 8.3. That makes the band 0.17 eV wide at half its height in the cold, and 0.25 eV at 300 K. The two states' parabolas cross 2.4 eV up, which is the classical barrier to capture without light. Any error in HSE06's gap passes into these energies. Stiff modes rule the phonons' mean energy, so the Huang–Rhys factor is a lower bound. This isn't the light of a transition within Au's own d or f shells, which wasn't calculated. This hybrid's light, as it's calculated here, wasn't checked against measurement.", "Where Au has a partly filled d or f shell, its levels are less sure, since its starting structures and spins come from semilocal functionals, and a hybrid too can misplace such a shell.", "HSE06 often makes so wide a gap too narrow, by a few tenths of an eV or, in the widest, by over 2 eV, so levels may lie further from one edge or both than is given, and one just inside the true gap may be missed.", "The search can miss holes that are trapped on separate anions, and the hybrid was given a further start for them only where its notes say so, on one choice of atoms. So a state with several holes may lie lower than any here, by some tenths of an eV or more, which would move or add levels on the valence band's side."], "on DD-RSH-CAM": ["Our DFT code then relaxed the perfect cell and six of the defect's structures in DD-RSH-CAM, on the same lattice. The perfect cell's atoms hardly moved. The valence-band top is the perfect cell's highest level, moved by DD-RSH-CAM's step from its k-point to the true top, and the gap of 3.1 eV is DD-RSH-CAM's by our DFT code. DD-RSH-CAM's share of exact exchange falls from 100% at short range to 16% at long range, which is the inverse of the crystal's electronic permittivity, and is half way between at 0.4 Å.", "The study in r²SCAN doesn't give +1 as a stable charge. In the hybrid, our test of the orbitals doesn't show the last carriers there to be the band's own. They may still lie largely on the host's atoms, so that charge is less sure.", "At each structure's end our DFT code searched for a lower electronic state, with the net spin free. The atoms were held in that search, so it can miss a state that is lower only once they have moved. For the states that count it found none more than 0.03 eV lower.", "With r²SCAN, VASP also relaxed the states that are stable or nearly so in a larger supercell, of 128 atoms whose images lie 16.0 Å apart, and corrected them likewise. That changed their energies by +0.07 eV at +1, +0.07 eV at 0 and 0.00 eV at −1. DD-RSH-CAM wasn't run in that cell, and its energies at those charges are given the same changes. Any other charge takes the change of the nearest one that was repeated without a trapped carrier. Where its own hole is spread and not trapped, that state takes the change of the one without it.", "As the Fermi level rises through the gap, the defect's charge goes from +1 to 0, then −1. (+1/0) lies 0.40 eV above the valence-band top and 2.68 eV below the conduction-band bottom. (0/−1) lies 1.02 eV above the valence-band top and 2.06 eV below the conduction-band bottom.", "Counting from the valence-band top, the study from r²SCAN's energies, in HSE06's gap of 2.4 eV, has (0/−1) at 1.03 eV. That puts (0/−1) 1.39 eV below HSE06's conduction-band bottom. That study's energy at a charge of 0 isn't plain r²SCAN's, whose self-interaction tends to spread a carrier. The trapped hole's energy is taken from its orbital, as calculated in the same structure without that carrier.", "At a charge of +1, with two unpaired electrons and 68% of the atoms' spin on one Au and three Se, it has 4 Se at 2.49 to 2.61 Å, where Zn had 4 Se at 2.45 Å. At a charge of 0, with one unpaired electron and 73% of the atoms' spin on one Au and two Se, it has 4 Se at 2.55 Å, where Zn had 4 Se at 2.45 Å. At a charge of −1, it has 4 Se at 2.48 to 2.72 Å, where Zn had 4 Se at 2.45 Å, and lies 0.4 Å off the site.", "In DD-RSH-CAM some of the charge is in a band at a charge of +2, so that state is left out.", "The defect's own relaxation in DD-RSH-CAM gained 0.10 eV at +3, 0.04 eV at +1, 0.02 eV at 0 and 0.01 eV at −1. With self-interaction taken out, the study in r²SCAN traps a hole 1.03 eV from the valence-band top, at a charge of 0. Methods can differ by half an eV or more on such a carrier, even on one structure.", "At a charge of 0 the defect can capture an electron from the conduction-band bottom, which frees 2.06 eV. The atoms then move, by 4.8 amu^½ Å in mass-weighted distance, and give 0.24 eV to phonons, so the emission peaks at 1.83 eV. Of that relaxation, 0.09 eV is the correction for the cell's size, mostly for the ions' polarisation beyond it. The motion and its forces are only those within the cell. By the forces that set off that motion, the phonons' mean energy is 25 meV, and so the Huang–Rhys factor is 9.6. That makes the band 0.18 eV wide at half its height in the cold, and 0.27 eV at 300 K. The two states' parabolas cross 3.5 eV up, which is the classical barrier to capture without light. Any error in DD-RSH-CAM's gap passes into these energies. Stiff modes rule the phonons' mean energy, so the Huang–Rhys factor is a lower bound. This isn't the light of a transition within Au's own d or f shells, which wasn't calculated. This hybrid's light, as it's calculated here, wasn't checked against measurement.", "Where Au has a partly filled d or f shell, its levels are less sure, since its starting structures and spins come from semilocal functionals, and a hybrid too can misplace such a shell.", "The search can miss holes that are trapped on separate anions, and the hybrid was given a further start for them only where its notes say so, on one choice of atoms. So a state with several holes may lie lower than any here, by some tenths of an eV or more, which would move or add levels on the valence band's side."]}, "run_times": ["HSE06 single point, with a search for lower states, in our DFT code, 2 runs (54 atoms): 12 to 17 s each on one H100.", "HSE06 relaxation, with a search for lower states, in our DFT code, 4 runs (54 atoms): 15 to 32 s each on one H200.", "HSE06 band edges of the host in our DFT code (2 atoms): 7 s on 16 vCPUs (AMD EPYC).", "HSE06 relaxation, with a search for lower states, in our DFT code, 3 runs (54 atoms): 15 to 34 s each on one H100.", "DD-RSH-CAM single point, with a search for lower states, in our DFT code (54 atoms): 27 s on one H200.", "DD-RSH-CAM relaxation, with a search for lower states, in our DFT code, 5 runs (54 atoms): 15 to 59 s each on one H200.", "DD-RSH-CAM band edges of the host in our DFT code (2 atoms): 10 s on 16 vCPUs (AMD EPYC).", "DD-RSH-CAM relaxation, with a search for lower states, in our DFT code, 2 runs (54 atoms): 39 to 56 s each on one H100.", "DD-RSH-CAM single point, with a search for lower states, in our DFT code (54 atoms): 19 s on one H100.", "HSE06 single point of a reference in our DFT code, 2 runs (1 to 2 atoms): 9 to 24 s each on 8 vCPUs (AMD EPYC).", "r²SCAN single point, with a search for lower states, in our DFT code, 3 runs (54 atoms): 35 to 39 s each on 8 vCPUs (AMD EPYC).", "r²SCAN single point of a reference in our DFT code, 2 runs (1 to 2 atoms): 4 s each on 8 vCPUs (AMD EPYC)."]}